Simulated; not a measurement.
{"formula": "TeI4", "space_group": "I4_1/amd", "property": "cell", "units": {"volume": "Å³ per atom", "a": "Å", "c": "Å"}, "notes": ["A calculated cell leaves out zero-point and thermal expansion, unless its method names them.", "The starting structure is a calculated one from the Materials Project, with 40 atoms in the primitive cell.", "A method without structure_from relaxed the crystal itself. Its time sums all of its runs on this crystal, with any search of magnetic orders. A method with structure_from starts from that ground state, whose runs its time leaves out, and so does one with relaxed_again_from, which then relaxes the crystal by its own method. Runs on elements and free atoms, which many crystals share, are mostly left out too. Machines differ, so like runs' times can differ severalfold. K-points are counted before symmetry."], "caution": "Some of these results are doubtful; see the notes after them.", "calculated": {"the local density approximation": [{"method": "LDA", "program": "our DFT code", "values": {"volume": 38.15, "a": 16.377, "c": 11.379}, "vCPU_hours": 1.3, "longest_run": "Our DFT code, LDA single point with band energies (40 atoms, 2×2×2 k-mesh, bands at 52 k-points): 77 s on 16 vCPUs (Intel Xeon)"}], "GGAs": [{"method": "BLYP", "program": "our DFT code", "caution": "Some of these results are doubtful; see the notes after them.", "values": {"volume": 200.37, "a": 28.427, "c": 19.836}, "vCPU_hours": 3.7, "longest_run": "Our DFT code, BLYP relaxation (40 atoms, 2×2×2 k-mesh, 23 steps): 8.2 min on 16 vCPUs (Intel Xeon)"}, {"method": "PBE", "program": "VASP 6.6.1", "values": {"volume": 51.16, "a": 18.26, "c": 12.274}}, {"method": "PBE", "program": "our DFT code", "values": {"volume": 51.29, "a": 18.296, "c": 12.258}, "vCPU_hours": 1.2, "longest_run": "Our DFT code, PBE single point with band energies (40 atoms, 4 k-points, bands at 30 k-points): 70 s on 16 vCPUs (Intel Xeon)"}, {"method": "PBEsol", "program": "our DFT code", "values": {"volume": 41.16, "a": 16.8, "c": 11.666}, "vCPU_hours": 1.5, "longest_run": "Our DFT code, PBEsol single point with band energies (40 atoms, 2×2×2 k-mesh, bands at 60 k-points): 1.8 min on 16 vCPUs (Intel Xeon)"}, {"method": "PBEsol", "program": "VASP 6.6.1", "values": {"volume": 41.13, "a": 16.796, "c": 11.663}}, {"method": "revPBE", "program": "our DFT code", "caution": "Some of these results are doubtful; see the notes after them.", "values": {"volume": 83.57, "a": 22.106, "c": 13.681}, "vCPU_hours": 1.6, "longest_run": "Our DFT code, revPBE relaxation (40 atoms, 2×2×2 k-mesh, 17 steps): 2.3 min on 16 vCPUs (AMD EPYC)"}, {"method": "RPBE", "program": "our DFT code", "caution": "Some of these results are doubtful; see the notes after them.", "values": {"volume": 70.22, "a": 20.575, "c": 13.271}, "vCPU_hours": 1.1, "longest_run": "Our DFT code, RPBE relaxation (40 atoms, 2×2×2 k-mesh, 10 steps): 94 s on 16 vCPUs (AMD EPYC)"}], "GGAs with dispersion forces": [{"method": "BEEF-vdW", "program": "VASP 6.6.1", "values": {"volume": 50.51, "a": 17.967, "c": 12.519}}, {"method": "optB86b-vdW", "program": "VASP 6.6.1", "values": {"volume": 41.56, "a": 16.842, "c": 11.721}}, {"method": "optB88-vdW", "program": "VASP 6.6.1", "values": {"volume": 42.48, "a": 16.964, "c": 11.81}}, {"method": "PBE+D3", "program": "our DFT code", "values": {"volume": 41.14, "a": 16.788, "c": 11.678}, "vCPU_hours": 1.6, "longest_run": "Our DFT code, PBE+D3 single point with band energies (40 atoms, 2×2×2 k-mesh, bands at 62 k-points): 1.7 min on 16 vCPUs (Intel Xeon)"}, {"method": "rev-vdW-DF2", "program": "VASP 6.6.1", "values": {"volume": 41.71, "a": 16.862, "c": 11.734}}, {"method": "revPBE+D3", "program": "our DFT code", "values": {"volume": 40.17, "a": 16.655, "c": 11.584}, "vCPU_hours": 2.0, "longest_run": "Our DFT code, revPBE+D3 single point with band energies (40 atoms, 2×2×2 k-mesh, bands at 65 k-points): 2.1 min on 16 vCPUs (Intel Xeon)"}, {"method": "rVV10", "program": "VASP 6.6.1", "values": {"volume": 42.35, "a": 16.952, "c": 11.789}}, {"method": "vdW-DF-cx", "program": "VASP 6.6.1", "values": {"volume": 40.74, "a": 16.734, "c": 11.64}}, {"method": "vdW-DF2", "program": "VASP 6.6.1", "values": {"volume": 47.73, "a": 17.635, "c": 12.277}}, {"method": "vdW-DF3-opt2", "program": "VASP 6.6.1", "values": {"volume": 40.96, "a": 16.762, "c": 11.662}}], "meta-GGAs": [{"method": "LAK", "program": "VASP 6.6.1", "values": {"volume": 45.85, "a": 17.364, "c": 12.166}}, {"method": "MS2", "program": "VASP 6.6.1", "values": {"volume": 45.94, "a": 17.446, "c": 12.075}}, {"method": "OFR2", "program": "VASP 6.6.1", "values": {"volume": 42.08, "a": 16.91, "c": 11.772}}, {"method": "revTPSS", "program": "VASP 6.6.1", "caution": "Some of these results are doubtful; see the notes after them.", "values": {"volume": 64.71, "a": 20.948, "c": 11.796}}, {"method": "r²SCAN", "program": "our DFT code", "values": {"volume": 45.65, "a": 17.383, "c": 12.085}, "vCPU_hours": 1.6, "longest_run": "Our DFT code, r²SCAN single point with band energies (40 atoms, 2×2×2 k-mesh, bands at 41 k-points): 1.7 min on 16 vCPUs (AMD EPYC)"}, {"method": "r²SCAN", "program": "VASP 6.6.1", "values": {"volume": 45.58, "a": 17.373, "c": 12.081}}, {"method": "r²SCAN+D3", "program": "our DFT code", "values": {"volume": 42.82, "a": 16.996, "c": 11.859}, "vCPU_hours": 1.7, "longest_run": "Our DFT code, r²SCAN+D3 single point with band energies (40 atoms, 2×2×2 k-mesh, bands at 60 k-points): 2.1 min on 16 vCPUs (AMD EPYC)"}, {"method": "r²SCAN+D4", "program": "our DFT code", "values": {"volume": 43.37, "a": 17.071, "c": 11.907}, "vCPU_hours": 1.6, "longest_run": "Our DFT code, r²SCAN+D4 single point with band energies (40 atoms, 2×2×2 k-mesh, bands at 60 k-points): 94 s on 16 vCPUs (AMD EPYC)"}, {"method": "r²SCAN+rVV10", "program": "our DFT code", "values": {"volume": 42.07, "a": 16.895, "c": 11.79}, "vCPU_hours": 1.8, "longest_run": "Our DFT code, r²SCAN+rVV10 single point with band energies (40 atoms, 2×2×2 k-mesh, bands at 60 k-points): 2.1 min on 16 vCPUs (Intel Xeon)"}, {"method": "r²SCAN-L", "program": "VASP 6.6.1", "values": {"volume": 45.4, "a": 17.34, "c": 12.08}}, {"method": "SCAN", "program": "VASP 6.6.1", "values": {"volume": 44.29, "a": 17.204, "c": 11.971}}], "hybrid functionals": [{"method": "B3LYP", "program": "our DFT code", "caution": "Some of these results are doubtful; see the notes after them.", "values": {"volume": 161.77, "a": 26.784, "c": 18.04}, "vCPU_hours": 14, "longest_run": "Our DFT code, B3LYP relaxation (40 atoms, 3 k-points, 18 steps): 19 min on 32 vCPUs (AMD EPYC)"}, {"method": "HSE06", "program": "our DFT code", "values": {"volume": 50.63, "a": 18.259, "c": 12.148}, "vCPU_hours": 5.3, "longest_run": "Our DFT code, HSE06 relaxation (40 atoms, 3 k-points, 9 steps): 3.5 min on 32 vCPUs (AMD EPYC)"}, {"method": "HSE06", "program": "VASP 6.6.1", "values": {"volume": 62.68, "a": 23.385, "c": 9.169}}, {"method": "HSE06+D3", "program": "our DFT code", "values": {"volume": 39.69, "a": 16.585, "c": 11.544}, "vCPU_hours": 4.3, "longest_run": "Our DFT code, HSE06+D3 relaxation (40 atoms, 3 k-points, 6 steps): 2.3 min on 32 vCPUs (Intel Xeon)"}, {"method": "HSEsol", "program": "our DFT code", "values": {"volume": 42.85, "a": 17.109, "c": 11.712}, "vCPU_hours": 45, "longest_run": "Our DFT code, HSEsol relaxation (40 atoms, 3 k-points, 8 steps): 67 min on 32 vCPUs (AMD EPYC)"}, {"method": "PBE0", "program": "our DFT code", "values": {"volume": 50.9, "a": 18.292, "c": 12.17}, "vCPU_hours": 4.5, "longest_run": "Our DFT code, PBE0 relaxation (40 atoms, 3 k-points, 8 steps): 2.9 min on 32 vCPUs (AMD EPYC)"}, {"method": "r²SCAN0", "program": "our DFT code", "values": {"volume": 45.88, "a": 17.483, "c": 12.009}, "vCPU_hours": 4.1, "longest_run": "Our DFT code, r²SCAN0 relaxation (40 atoms, 3 k-points, 6 steps): 3.4 min on 32 vCPUs (AMD EPYC)"}, {"method": "r²SCANh", "program": "our DFT code", "values": {"volume": 45.96, "a": 17.494, "c": 12.013}, "vCPU_hours": 3.5, "longest_run": "Our DFT code, r²SCANh relaxation (40 atoms, 3 k-points, 6 steps): 2.4 min on 32 vCPUs (AMD EPYC)"}]}, "without_a_value": [{"methods": ["AM05 in VASP"], "why": "It gave no result. It was stopped before it finished."}, {"methods": ["r²SCAN in ABINIT"], "why": "It gave no result. Our own script stopped ABINIT's run of band energies, because its log had been silent for 30 minutes. But ABINIT logs only the first k-point of such a run, so it was probably still working. That is listed as an error, though the stop was ours."}], "notes_on_the_results": {"notes_on_several_methods": [{"methods": ["BLYP", "revPBE", "RPBE", "revTPSS", "B3LYP", "HSE06 in VASP 6.6.1"], "note": "Its relaxation moved far from the starting structure, so its bonding may differ from the real crystal's."}, {"methods": ["BLYP", "revPBE", "RPBE", "revTPSS", "B3LYP", "HSE06 in VASP 6.6.1"], "note": "Its layers, chains or molecules are all but unbound in this functional, so its volume probably depends on where the relaxation stopped."}]}}